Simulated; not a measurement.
{"formula": "La2CoSi3", "space_group": "Fmmm", "property": "relaxed structure and formation energy", "method": {"name": "r²SCAN", "program": "dft", "known_error": "On magnetic metals in our tests, it missed measured formation enthalpies by 0.08 eV per atom and volumes by 2% on average. Its competing phases and elements may have used any of our builds. Put on one zero, their energies agreed within 0.13 meV per atom in nine of ten, but about one magnetic run in fifty ended in another state."}, "notes": ["A learned potential took the relaxation's first steps, and DFT finished it. No distortion of lower symmetry was looked for, except any that an order of spins or orbitals brings, so the crystal may be unstable against one.", "The hull is built from a list of measured and predicted phases of these elements, in the same method. Most of those were relaxed by a learned potential and then loosely by DFT, which in a few left the potential's cell as it was.", "In our tests the cohesive energies of 22 transition metals missed by 0.4 eV per atom on average, and a compound carries its elements' errors in proportion.", "The states at the Fermi level are averaged over about 0.1 eV.", "A label such as La1 counts that element's sites, in the structure's order.", "The formation energy is relative to double hcp La, ferromagnetic fcc Co (lower in r²SCAN than its usual form) and diamond Si.", "r²SCAN puts the magnetic metals Cr, Fe and Co too low in energy beside many of their compounds, so one that has been made can seem unstable, most of all where that element is among its competing phases. In our tests, the formation energies of CoSb, Co₂P, Zr₂Co, HfCo₂, FeGe, FeSi and Cr₃Si lay about 0.1 to 0.2 eV per atom above measured ones, but those of Pt's alloys with Cr or Fe (CrPt₃, FePt, FePt₃ and Fe₃Pt) lay about as far below."], "caution": "Some of these results are doubtful; see the notes after them.", "values": {"formation_energy_eV_per_atom": -0.73, "energy_above_hull_meV_per_atom": 11, "cohesive_energy_eV_per_atom": 5.16, "band_gap_eV": 0.0, "states_at_fermi_level_per_eV_per_atom": 0.44, "unenhanced_sommerfeld_coefficient_mJ_per_K2_per_mol_of_atoms": 1.03, "density_g_per_cm3": 5.47, "volume_Å3_per_atom": 21.29, "magnetic_order": "antiferromagnetic", "kind_of_order_is_decided_in_this_method": true, "net_moment_μB_per_formula_unit": 0.0, "dimensions_of_bonding": 3, "is_polar": false, "nearest_neighbours_Å": {"Co–Si": 2.28, "La–Co": 3.18, "La–Si": 3.2}, "neighbours": {"La1": "8 Si at 3.20 Å and 4 Co at 3.25 Å", "La2": "2 Co at 3.18 Å and 10 Si (4 at 3.21, 4 at 3.28 and 2 at 3.30 Å)", "Co": "3 Si (2 at 2.28 and 1 at 2.31 Å) and 6 La (2 at 3.18 and 4 at 3.25 Å)", "Si1": "1 Co at 2.31 Å, 2 Si at 2.43 Å and 6 La (4 at 3.20 and 2 at 3.30 Å)", "Si2": "1 Co at 2.28 Å, 2 Si at 2.42 and 2.43 Å and 6 La (2 at 3.20, 2 at 3.21 and 2 at 3.28 Å)"}, "lowest_mixture_of_other_formulas": [{"formula": "LaCoSi2", "space_group": "R-3m", "share_of_atoms": 0.667, "formation_energy_eV_per_atom": -0.705, "structure_is_from": "Alexandria"}, {"formula": "LaSi", "space_group": "Cmcm", "share_of_atoms": 0.333, "formation_energy_eV_per_atom": -0.809, "structure_is_from": "the Materials Project"}], "energy_above_that_mixture_meV_per_atom": 10}, "structure": {"cell": {"a": 8.189, "b": 8.838, "c": 14.124}, "sites": [["La", "8f", 0.25, 0.25, 0.25], ["La", "8h", 0, 0.2488, 0], ["Co", "8i", 0, 0, 0.163], ["Si", "8i", 0, 0, 0.3269], ["Si", "16n", 0.244, 0, 0.0857]], "relaxed_in": "r²SCAN", "before_relaxation": {"source": "a calculated one from the Alexandria database", "space_group": "Fmmm", "cell": {"a": 8.185, "b": 8.697, "c": 14.123}, "sites": [["La", "8f", 0.25, 0.25, 0.25], ["La", "8h", 0, 0.2477, 0], ["Co", "8i", 0, 0, 0.1662], ["Si", "8i", 0, 0, 0.3286], ["Si", "16n", 0.2439, 0, 0.0857]]}}, "notes_on_the_results": {"notes": ["The crystal lies 11 meV per atom above another structure of this formula, one built by analogy in space group P6/mmm. That structure has a formation energy of −0.740 eV per atom and 21.0 Å³ per atom, and is listed with 12 atoms in its primitive cell. On its own mesh of k-points, that structure's gap is zero in r²SCAN.", "Only some starts reach its moments, and DFT often gives such a metal moments that the real one lacks, so this one's may not be real.", "In its magnetic order, a distortion strains the crystal by up to 0.2% and shifts atoms by up to 0.04 Å, which is averaged out in the structure that is given."]}, "run_times": {"relaxation_and_ground_state": ["The learned potential PET-OMat, first guess at the structure, which DFT may not use (12 atoms): 9 s on 4 vCPUs (AMD EPYC).", "r²SCAN single point, 9 runs (12 atoms): from 15 s (147 k-points, light settings) to 43 s (147 k-points, spin-polarised, light settings) on 4 vCPUs (AMD EPYC), summing to 3.9 min.", "r²SCAN single point, 12 runs: from 11 s (12 atoms, 360 k-points) to 2.7 min (24 atoms, 180 k-points, spin-polarised) on 16 vCPUs (AMD EPYC), summing to 7.3 min.", "r²SCAN relaxation, 6 runs: from 12 s (12 atoms, 144 k-points, 5 steps) to 2.4 min (24 atoms, 96 k-points, spin-polarised, 5 steps) on 16 vCPUs, summing to 4.8 min.", "r²SCAN single point with band energies (24 atoms, 180 k-points, bands at 269 k-points, spin-polarised): 5.8 min on 16 vCPUs (AMD EPYC).", "Together these used 5.0 vCPU-hours."]}}